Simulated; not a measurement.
{"formula": "CeIrIn5", "space_group": "P4/mmm", "property": "altermagnetism and spin splitting", "method": {"name": "r²SCAN", "program": "dft", "known_error": "Its classing of a given order agreed with a second analysis for all 137 antiferromagnets in our tests, so it is as sure as the calculated order and structure."}, "notes": ["In the calculated order, spins are opposed in all of the Ce–Ce pairs at 4.70 Å and in none at 6.64 Å. The real crystal's pattern can be another.", "The values leave out spin–orbit coupling.", "The remaining notes are on the crystal's structure and ground state.", "r²SCAN leaves the 4f electron of trivalent Ce at the Fermi level, which can make an insulator a metal. A partly filled 4f shell has several states in r²SCAN, and a calculation can end in one that is up to 0.1 eV per atom above the lowest.", "r²SCAN can give a metal moments that are too large, or that the real one lacks, and can choose the wrong order."], "structure": {"cell": {"a": 4.698, "c": 7.506}, "sites": [["Ce", "1a", 0, 0, 0], ["Ir", "1b", 0, 0, 0.5], ["In", "1c", 0.5, 0.5, 0], ["In", "4i", 0, 0.5, 0.3042]], "relaxed_in": "r²SCAN", "starting_structure": "a calculated one from the Materials Project"}, "values": {"is_altermagnet": false, "largest_spin_moment_within_a_sphere_μB": 0.95}, "ground_state": {"method": "r²SCAN", "program": "dft", "energy_above_hull_meV_per_atom": 0, "magnetic_order": "antiferromagnetic"}, "notes_on_the_results": {"notes": ["It isn't an altermagnet, since a translation takes one spin's atoms to the other's, which makes the two spins' bands the same at every k-point. None of the orders that were searched is one."]}}